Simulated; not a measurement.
{"formula": "K4Y3ScO8", "space_group": "R-3m", "property": "Bader charges", "method": {"name": "r²SCAN, with Bader's analysis of the density", "program": "our DFT code", "known_error": "In our tests on over 100 crystals, our DFT code's and VASP's mean charges of an element differed by 0.01 e in the median, and by about 0.3 e at most, in perchlorates, where our DFT code's match a calculation with all the electrons."}, "notes": ["A Bader charge is not an oxidation state: in a salt it's usually smaller, and in an alloy it also counts how the atoms share the space.", "Our own script averages the atoms' charges, and gives any maximum of the density on a bond between two like atoms of a non-metal or metalloid to those atoms.", "The remaining notes are on the crystal's structure and ground state.", "The gap in r²SCAN is typically 20 to 30% too narrow, by our tests."], "structure": {"cell": {"a": 6.796, "c": 18.522}, "sites": [["K", "3a", 0, 0, 0], ["K", "9e", 0.5, 0, 0], ["Y", "9d", 0.5, 0, 0.5], ["Sc", "3b", 0, 0, 0.5], ["O", "6c", 0, 0, 0.2291], ["O", "18h", 0.1604, 0.8396, 0.561]], "relaxed_in": "r²SCAN", "starting_structure": "a calculated one from the Alexandria database"}, "values": {"mean_charges_e": {"K": 0.81, "Y": 2.16, "Sc": 2.07, "O": -1.47}, "mean_basin_volumes_Å3": {"K": 18.1, "Y": 12.6, "Sc": 9.0, "O": 15.9}}, "ground_state": {"method": "r²SCAN", "program": "our DFT code", "energy_above_hull_meV_per_atom": 17, "magnetic_order": "none"}, "run_times": {"this_property": ["Our DFT code, r²SCAN single point with Bader charges (16 atoms, 196 k-points): 25 s on 4 vCPUs (Intel Xeon)."]}}